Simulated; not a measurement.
{"formula": "KCaBiBr6", "space_group": "P-31c", "property": "band gap", "method": {"name": "HSE06, without phonons or spin–orbit coupling, but for the values that name the coupling", "program": "dft", "known_error": "In our tests on 56 compounds of Tl, Pb or Bi, HSE06 without spin–orbit coupling missed the measured gap by 0.5 eV on average, and was usually too wide."}, "notes": ["HSE06's band edges were sought on its k-mesh, at points where the ground state's bands lie at or near their edges, and where its own levels pointed to a narrower gap. So a place that symmetry doesn't fix is usually taken from those bands, and is only rough.", "The change that spin–orbit coupling makes to the gap is from HSE06 made self-consistent with it.", "In our tests on 16 gaps under 4 eV, HSE06 with the coupling was 0.2 eV narrower than measured on average, and it can be 1 eV narrower in an ionic crystal.", "Coordinates of k are in the reciprocal axes of the conventional cell."], "structure": {"cell": {"a": 7.405, "c": 13.675}, "sites": [["K", "2b", 0, 0, 0], ["Ca", "2c", "1/3", "2/3", 0.25], ["Bi", "2d", "2/3", "1/3", 0.25], ["Br", "12i", 0.0017, 0.3671, 0.6293]], "relaxed_in": "r²SCAN+rVV10", "starting_structure": "a calculated one from the Alexandria database"}, "values": {"band_gap_eV": 4.62, "gap_type": "indirect", "valence_top_at": "near k = (0.2, 0.2, 0)", "conduction_bottom_at": "Γ", "least_direct_gap_eV": 4.67, "least_direct_gap_at": "near k = (0.26, 0.2, 0)", "band_gap_with_spin_orbit_eV": 3.43, "gap_type_with_spin_orbit": "indirect, but nearly direct", "least_direct_gap_with_spin_orbit_eV": 3.45}, "ground_state": {"method": "r²SCAN+rVV10", "program": "dft", "energy_above_hull_meV_per_atom": 13, "band_gap_eV": 4.14, "band_gap_with_spin_orbit_eV": 2.97, "magnetic_order": "none"}, "run_times": {"this_property": ["HSE06 single point with band energies, 2 runs (18 atoms, 12 k-points): 23 s (bands at 3 k-points) and 61 s (bands at 5 k-points) on 16 vCPUs.", "HSE06+SOC single point with band energies (18 atoms, 12 k-points, bands at 3 k-points): 6.1 min on 32 vCPUs (Intel Xeon).", "Together these used 3.6 vCPU-hours."]}}